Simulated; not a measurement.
{"formula": "Tl3Bi3PuS8", "space_group": "R-3m", "property": "orbital make-up of the electronic states", "method": {"name": "r²SCAN+rVV10, with Löwdin's projections of the states", "program": "our DFT code", "known_error": "In our tests on 61 crystals, our DFT code and VASP agreed within 0.05 eV on a centre and 1 point on a share nine times in ten, but another choice of orbitals often changes a share by 10 to 60% of itself, and typically moves a centre by 0.1 eV, or by 0.3 for an early metal's d and 0.7 for a metal's p."}, "notes": ["Our DFT code projects the states on free atoms' orbitals, made orthogonal by Löwdin's method, and our own script averages over energy, so counts and shares are approximate.", "A shell's centre is the mean energy of the middle 80% of its filled states, over all its element's atoms, and its marks are the means around their 10% and 90% points. Its count includes its share of the bonds, so a formally empty shell has one too.", "Energies are from the valence-band top, and states are counted down to −12 eV, or −17 for Tl 6s, Tl 6p, Bi 6s, Bi 6p, Pu 6d and S 3p. A shell may have gaps between its marks, so its centre is a mean and needn't be a level. Weight in a distant band can pull a mark far out, and the centre too.", "In reality the 5f states of Pu are much changed by spin–orbit coupling and by correlation, which are left out, so their figures are only a rough guide.", "The shares of the highest filled and the lowest empty state are means over any states that are degenerate with them. Those within 0.3 eV can differ, since a flatter band nearby can outweigh that state.", "The rest of the states lies in shells that aren't named, such as most elements' outer s, or in no orbital, as between the atoms. Most metals' empty p shells aren't projected on, so their neighbours' counts and shares take in part of that weight.", "The d shell of Pu is wide enough to take in part of the neighbours' states, so its weight in the filled states can be too high.", "These states are calculated without spin–orbit coupling, which would split Bi 6p and Tl 6p.", "The remaining notes are on the crystal's structure and ground state.", "A partly filled 5f shell has several states in r²SCAN, and a calculation can end in one that is up to 0.1 eV per atom above the lowest, with another gap and another ranking of the magnetic orders.", "r²SCAN puts the filled 5f levels of plutonium too high and the empty ones too low, so the real gap may be much wider than r²SCAN's.", "r²SCAN+rVV10 can choose the wrong magnetic order, or give one to a crystal that really has none."], "caution": "The crystal's structure or ground state is in some doubt; see the notes after the results.", "values": {"filled_shells": {"Tl 6s": {"electrons_per_atom": 1.9, "centre_eV": -4.33, "lower_mark_eV": -5.7, "upper_mark_eV": -0.8}, "Tl 6p": {"electrons_per_atom": 0.9, "centre_eV": null, "lower_mark_eV": null, "upper_mark_eV": -1.3}, "Bi 6s": {"electrons_per_atom": 2.0, "centre_eV": -10.01, "lower_mark_eV": -13.7, "upper_mark_eV": -2.5}, "Bi 6p": {"electrons_per_atom": 2.1, "centre_eV": null, "lower_mark_eV": null, "upper_mark_eV": -2.3}, "Pu 6d": {"electrons_per_atom": 2.4, "centre_eV": null, "lower_mark_eV": null, "upper_mark_eV": -1.2}, "Pu 5f": {"electrons_per_atom": 5.0, "centre_eV": -1.42, "lower_mark_eV": -2.3, "upper_mark_eV": -0.5}, "S 3p": {"electrons_per_atom": 4.6, "centre_eV": -2.4, "lower_mark_eV": -4.8, "upper_mark_eV": -0.9}}, "shares_within_0.3_eV_of_the_valence_band_top_percent": {"S 3p": 52, "Pu 5f": 18, "Tl 6s": 16, "Bi 6s": 6, "Pu 6d": 3, "Bi 6p": 2, "Tl 6p": 1, "the rest": 2}, "shares_within_0.3_eV_of_the_conduction_band_bottom_percent": {"Pu 5f": 75, "S 3p": 21, "Tl 6p": 1, "the rest": 2}, "shares_of_the_highest_filled_state_percent": {"S 3p": 56, "Tl 6s": 22, "Bi 6s": 11, "Pu 6d": 8, "the rest": 2}, "shares_of_the_lowest_empty_state_percent": {"Pu 5f": 75, "S 3p": 21, "Bi 6p": 2, "the rest": 2}}, "structure": {"cell": {"a": 8.096, "c": 22.296}, "sites": [["Tl", "9d", 0.5, 0, 0.5], ["Bi", "9e", 0.5, 0, 0], ["Pu", "3a", 0, 0, 0], ["S", "6c", 0, 0, 0.2624], ["S", "18h", 0.1599, 0.8401, 0.0682]], "relaxed_in": "r²SCAN+rVV10", "starting_structure": "a calculated one from the Alexandria database"}, "ground_state": {"method": "r²SCAN+rVV10", "program": "our DFT code", "energy_above_hull_meV_per_atom": 27, "magnetic_order": "antiferromagnetic"}, "notes_on_the_results": {"notes": ["Part of Tl 6p lies far down, among the s bands, which pull its lower mark down to −12.8 eV, and can pull its centre too, which comes out at −4.71 eV, so neither is given as a value.", "Part of Bi 6p lies far down, among the s bands, which pull its lower mark down to −11.8 eV, and can pull its centre too, which comes out at −4.42 eV, so neither is given as a value.", "Part of Pu 6d lies far down, among the s bands, which pull its lower mark down to −12.7 eV, and can pull its centre too, which comes out at −5.36 eV, so neither is given as a value.", "The remaining notes are on the crystal's structure and ground state.", "The ground state's moments on plutonium are the spins alone, without the orbital moments that spin–orbit coupling brings. The real moments on plutonium, and their order, may be quite different, or they may vanish.", "The spins lie 8.1 Å or more apart and hardly couple, so they would be paramagnetic at all but the lowest temperatures.", "The ground state's band edges weren't searched for again with spin–orbit coupling, so its gap with that may be too wide."]}, "run_times": {"this_property": ["Our DFT code, r²SCAN+rVV10 single point with density of states (30 atoms, 48 k-points, 245-point k-mesh for the density of states, spin-polarised): 4.2 min on 16 vCPUs (Intel Xeon)."]}}